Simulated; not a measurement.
{"formula": "Ba3SbN", "space_group": "P6_3/mmc", "property": "point defect", "of": {"defect": "N on Sb's site"}, "method": {"name": "r²SCAN+rVV10 supercell at one k-point, searched from several starting structures in PBEsol, relaxed in VASP, given its energies by single points in our DFT code, corrected for its size, and set against HSE06's band edges", "program": "VASP 6.6.1 for the supercells' structures, with our DFT code for their energies, our DFT code for the band edges and the permittivity, our DFT code for the search for higher spins, and pydefect 0.10.1 for the correction", "known_error": "This sort of defect wasn't checked systematically, but donors' levels deeper than 0.1 eV were 0.4 eV from measured ones on average, and anion vacancies' 0.6 eV; formation energies were 0.5 eV off for Schottky and Frenkel pairs, nearly all in halides, and a like calculation of neutral oxygen vacancies was 0.8 eV off. All those tests but the oxygen vacancies' had VASP's energies for the supercells, and not our DFT code's. For those energies the cells weren't relaxed again in our DFT code, which would usually change the energies only slightly."}, "notes": ["Charges from +4 to −2 were calculated, in a supercell of 50 atoms whose images lie 10.0 Å apart. There, at one mean-value k-point, away from Γ, VASP relaxed 25 defect structures with PBEsol, and then, with r²SCAN+rVV10, the best at each charge that the defect held. A relaxation stops, often at its first step in the second functional, once it is predicted to gain under 4 meV more in the first or 8 meV in the second, and that gain is counted. One that runs out of steps may have up to 50 meV left. The size correction (after Kumagai and Oba) uses a static permittivity of 25 to 49 by axis.", "N₂ is taken as no richer than at 1000 K and 1 bar, and all else is at 0 K.", "An electron that might trap itself beside it wasn't sought. Only the nearest neighbours are listed, so longer bonds may be left out.", "The remaining notes are on the crystal's structure and ground state.", "Without spin–orbit coupling, a narrow gap in r²SCAN+rVV10 of a compound of Sb, Te, Hg or Tl can be too wide as well as too narrow."], "caution": "Some of these results are doubtful; see the notes after them.", "values": {"host_band_gap_eV": 1.43, "stable_charges": null, "transition_levels": [{"charges": "+3/+2", "above_valence_band_eV": null, "below_conduction_band_eV": null}, {"charges": "+2/0", "above_valence_band_eV": null, "below_conduction_band_eV": null}], "formation_energy_with_fermi_level_at_valence_band_top_eV": {"+3": null, "+2": null, "0": 2.07}, "formation_energy_with_fermi_level_in_mid_gap_eV": 2.07, "growth_for_these_energies": {"favours_the_defect": "most", "chemical_potentials_from_elements_at_0_K_eV": {"N": -1.03, "Sb": -3.24}, "in_equilibrium_with": ["N₂ gas at 1000 K and 1 bar", "solid Ba₁₂N₇ from our own calculations"]}, "opposite_growth": {"chemical_potentials_from_elements_at_0_K_eV": {"N": -1.03, "Sb": -1.86}, "in_equilibrium_with": ["solid Ba₃Sb₂ from our own calculations"], "adds_to_formation_energy_eV": 1.38}, "unpaired_electrons": {"+3": null, "+2": 0, "0": 0}}, "structure": {"cell": {"a": 7.529, "c": 6.627}, "sites": [["Ba", "6h", 0.8396, 0.6792, 0.25], ["Sb", "2c", "1/3", "2/3", 0.25], ["N", "2a", 0, 0, 0]], "relaxed_in": "r²SCAN+rVV10", "starting_structure": "a calculated one from the Materials Project"}, "ground_state": {"method": "r²SCAN+rVV10", "program": "our DFT code", "energy_above_hull_meV_per_atom": 0, "magnetic_order": "none"}, "notes_on_the_results": {"notes": ["Aligned by the mean electrostatic potential, HSE06's valence-band top lies 0.28 eV below r²SCAN+rVV10's, and its conduction-band bottom 0.24 eV above r²SCAN+rVV10's, whose gap is 0.92 eV with the supercell's settings. These values leave out spin–orbit coupling, which narrows the ground state's gap by 0.09 eV. Unless it is said below, a deep level stays put while those edges move, so its depth changes by that edge's shift.", "The formation energies and levels are from single points in our DFT code with r²SCAN+rVV10, at the same k-point, on the structures that VASP relaxed: the perfect cell's and the defect's at charges of +4, +3, +2, +1, 0, −1 and −2. The elements' energies are our DFT code's too, as the chemical potentials are. The structures, the spins, the orbitals that decide which states count and the relaxation that follows a capture are VASP's. So are r²SCAN's own gap and band edges above.", "It isn't clear whether one of its orbitals shifts with a band edge from r²SCAN to HSE06, which leaves its acceptor level (between 1.11 and 1.43 eV above the valence-band top) unsettled.", "At a charge of 0, it has 6 Ba at 2.64 to 4.02 Å, where Sb had 12 Ba at 3.77 to 4.01 Å (of which 6 Ba are now 4.58 to 5.25 Å away), and lies 1.4 Å off the site. At a charge of +3, with one unpaired electron and 80% of the atoms' spin on two N, it has 6 Ba at 2.56 to 4.13 Å, where Sb had 12 Ba at 3.77 to 4.01 Å (of which 6 Ba are now 4.24 to 5.46 Å away), and lies 1.5 Å off the site, and one N atom has moved 1.3 Å towards the defect's site, and two N have formed a bond of 1.36 Å.", "At a charge of −2 it or the atoms near it can rearrange, but the best such structure that was found seems to miss being stable by 0.36 eV (which isn't settled) where it comes nearest: it has 5 Ba at 2.53 to 3.62 Å, where Sb had 12 Ba at 3.77 to 4.01 Å (of which 7 Ba are now 4.29 to 5.66 Å away), and lies 1.9 Å off the site, and one Ba atom has moved 0.9 Å towards the defect's site.", "Where a closed shell's last filled and first empty orbitals lay close in energy and were at least partly localised, our DFT code relaxed it in r²SCAN+rVV10 both without spin and as a triplet. For the charge of +4, where they lay 0.25 eV apart, the triplet was then relaxed in VASP too, and there it lies 0.15 eV lower than the closed shell once the spread carriers have moved with the band edges (0.42 eV lower before), and so takes its place. So the spin at +4 is unsure in r²SCAN+rVV10. No state with opposed spins and no net moment was sought.", "This method gives each carrier all of its band edge's move from r²SCAN to HSE06, or none of it, though a carrier may really take a part. Carriers that several atoms near the defect share are given none, which may leave the calculated state too low at a charge of +4. Carriers in a wide orbital are given all of it, which raises the calculated state by 0.3 eV at a charge of +4 and 0.5 eV at −2, and may be too much. So the energy at a charge of +4 or −2 turns on that, and isn't settled.", "Where this defect's charge is +4, +3, +2 or +1, an atom has left its site, or a carrier lies some way off, so the defect has no clear centre. The size correction's point charge is then put at whichever of several places, among the defect's parts, makes the correction largest. One point charge describes so extended a defect only roughly, so those energies and their levels are less sure.", "These further numbers aren't settled. A state at a charge of −1 isn't counted, since a carrier is too loosely held for this method to be trusted on its energy. If it is counted, then by r²SCAN+rVV10's own states, at +4, +3, +2, +1, 0, −1 and −2, (0/−1) lies 0.09 eV below the conduction-band bottom. A carrier in a wide orbital is counted from its band edge there, and moves with it from r²SCAN to HSE06. The energy of so spread an electron depends on the cell. At its one k-point, the perfect crystal's lowest empty level lies 0.28 eV above the conduction-band bottom.", "The closed shell at a charge of +2 came out unstable beside a stable open one, from whose structure it wasn't started. So a lower form or spin of it may have been missed, and its energy and levels aren't settled.", "With the Fermi level at the valence-band top, the formation energy is 3.08 eV at a charge of +1. By these runs that charge is never stable.", "Any figure here that rests on the energy at a charge of +4 may be only rough. The size correction takes the defect for one point charge, which fits at least one of its states there poorly.", "With two or more holes, this defect may have a lower structure than the search found, since the atoms around it can then bond or move in more ways than were tried. So the values that this is likeliest to change aren't given, and the others are for the structures that were found.", "The remaining notes are on the crystal's structure and ground state.", "Learned potentials relaxed some other structures of this formula and put them higher, and DFT didn't calculate them, so one may still be lower."]}, "run_times": {"this_property": ["Our DFT code, r²SCAN single point, 2 runs (10 atoms): 8 s (36 k-points) and 11 s (150 k-points) on 4 vCPUs.", "Our DFT code, r²SCAN single point with band energies, 2 runs (10 atoms, 36 k-points): 10 s (bands at 3 k-points) and 16 s (bands at 40 k-points) on 4 vCPUs (AMD EPYC).", "Our DFT code, HSE06 single point with band energies (10 atoms, 4×4×4 k-mesh, bands at 2 k-points): 89 s on 16 vCPUs (AMD EPYC).", "Our DFT code, r²SCAN single point with band energies (10 atoms, 80 k-points, bands at 4 k-points): 9 s on 4 vCPUs (AMD EPYC).", "Our DFT code, r²SCAN DFPT Γ-point phonons, permittivity and Born charges with their ground state (10 atoms, 80 k-points, 252-point k-mesh for the density and further k-points of its own for the field's response): 62 s on 16 vCPUs (AMD EPYC).", "pydefect, finite-size charge corrections, 34 runs: 2 to 3 s each on 4 vCPUs, summing to 72 s.", "Our DFT code, r²SCAN+rVV10 relaxation of a supercell's atoms, to compare its spins, 2 runs (50 atoms, 1 k-point): 6.7 min (7 steps) and 19 min (spin-polarised, 11 steps) on 4 vCPUs (Intel Xeon).", "Our DFT code, r²SCAN+rVV10 single point, 8 runs (50 atoms, 1 k-point): from 17 s to 2.4 min (spin-polarised, charged cell) on 4 vCPUs (Intel Xeon), summing to 7.0 min.", "Our DFT code, r²SCAN+rVV10 single point with band energies (10 atoms, 80 k-points, bands at 4 k-points): 8 s on 4 vCPUs (Intel Xeon).", "Its runs, timed or not, include those on the perfect crystal, and any on an element, but not those behind its hull of competing phases."]}}